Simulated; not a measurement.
{"formula": "BiMnSe2Br", "space_group": "C2/m", "property": "altermagnetism and spin splitting", "method": {"name": "r²SCAN+rVV10", "program": "dft", "known_error": "Its classing of a given order agreed with a second analysis for all 137 antiferromagnets in our tests, so it is as sure as the calculated order and structure."}, "notes": ["These values belong to the calculated collinear order, which may well not be the real one, and another order would have others.", "The values leave out spin–orbit coupling.", "The remaining notes are on the crystal's structure and ground state.", "Without spin–orbit coupling, the gap in r²SCAN+rVV10 of a compound of Pb, Bi or Po can be far wider than the real one, as it is in PbTe and Bi₂Te₃.", "With spin–orbit coupling a gap in r²SCAN+rVV10 is usually too narrow, so it needn't be nearer the real one than the gap without.", "r²SCAN+rVV10 can choose the wrong magnetic order, or give one to a crystal that really has none."], "caution": "The crystal's structure or ground state is in some doubt; see the notes after the results.", "structure": {"cell": {"a": 12.978, "b": 4.021, "c": 9.817, "beta": 89.69}, "sites": [["Bi", "4i", 0.2816, 0, 0.2007], ["Mn", "2a", 0, 0, 0], ["Mn", "2c", 0, 0, 0.5], ["Se", "4i", 0.0715, 0, 0.7511], ["Se", "4i", 0.3641, 0, 0.944], ["Br", "4i", 0.3674, 0, 0.5654]], "relaxed_in": "r²SCAN+rVV10", "starting_structure": "a calculated one, made by putting other elements into a structure from the Materials Project or the Crystallography Open Database and relaxing it with the learned potential PET-OMat"}, "values": {"is_altermagnet": false, "largest_spin_moment_within_a_sphere_μB": 4.42}, "ground_state": {"method": "r²SCAN+rVV10", "program": "dft", "energy_above_hull_meV_per_atom": 0, "magnetic_order": "antiferromagnetic"}, "notes_on_the_results": {"notes": ["In the calculated order, spins are opposed in all of the Mn1–Mn1 pairs at 4.02 Å and in all of the Mn2–Mn2 pairs at 4.02 Å. An element's sites are numbered as they come in the structure. The real crystal's pattern can be another.", "It isn't an altermagnet, since a translation takes one spin's atoms to the other's, which makes the two spins' bands the same at every k-point. None of the orders that were searched is one.", "The remaining notes are on the crystal's structure and ground state.", "The ground state's band edges weren't searched for again with spin–orbit coupling, so its gap with that may be too wide."]}}